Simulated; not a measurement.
{"formula": "NaSc(SeO3)2", "space_group": "Pnma", "property": "an insulator's gap by GW with its levels iterated, and r²SCAN's screening held", "method": {"name": "evGW₀, starting from the crystal as relaxed in r²SCAN", "program": "VASP 6.6.1; our DFT code", "as_run": ["evGW₀, by VASP on top of our DFT code's G₀W₀, on the structure that r²SCAN relaxed in our DFT code, without spin–orbit coupling or phonons. The levels in G are iterated, while the orbitals and the screening stay r²SCAN's."], "by_quantity": ["band gap, least direct gap: evGW₀"], "in_general": "The quasiparticle levels are put back into the Green's function until they reproduce themselves, while the orbitals and the screening stay r²SCAN's. That suits s and p semiconductors, and fails where r²SCAN's bands are poor. Spin–orbit coupling and phonons are left out. On nine simple solids it missed measured gaps, with phonons' effect removed, by 0.1 eV on average and 0.4 at worst. Our DFT code calculates the first step and VASP the further cycles. Our own scripts extrapolate the first step in plane waves and k-points, add the cycles' change, and interpolate onto denser bands."}, "notes": ["evGW₀, by VASP on top of our DFT code's G₀W₀, on the structure that r²SCAN relaxed in our DFT code, without spin–orbit coupling or phonons. The levels in G are iterated, while the orbitals and the screening stay r²SCAN's."], "structure": {"cell": {"a": 12.793, "b": 5.497, "c": 8.149}, "sites": [["Na", "4c", 0.1073, 0.25, 0.0129], ["Sc", "4c", 0.4008, 0.25, 0.2008], ["Se", "4c", 0.2081, 0.25, 0.4952], ["Se", "4c", 0.4293, 0.25, 0.7826], ["O", "4c", 0.336, 0.25, 0.4383], ["O", "4c", 0.476, 0.25, 0.9766], ["O", "8d", 0.0037, 0.5131, 0.1974], ["O", "8d", 0.2102, 0.0079, 0.625]], "relaxed_in": "r²SCAN", "starting_structure": "a measured one from the Crystallography Open Database"}, "values": {"band_gap_by_evGW₀_in_eV": 6.97, "least_direct_gap_by_evGW₀_in_eV": 6.97}, "notes_on_the_results": {"notes": ["Band gap by evGW₀: 6.97 eV, direct, at Γ. Other k-points, in another valley or along a flat band, lie so near an edge in energy that whether the gap is direct is too close to tell. Taken at face value, the conduction band is 0.01 eV higher at a point near k = (0.33, 0.08, 0.33) than at Γ. Here k is in the reciprocal axes of the conventional cell.", "Between the two edge states r²SCAN gives a gap of 4.48 eV, one step of GW from it gives 6.65 and evGW₀ gives 6.97.", "One step keeps only the share Z of the correction, 0.78 at the top and 0.82 at the bottom, and iterating the levels restores part of the rest.", "Convergence: the first step is our DFT code's, extrapolated in its k-mesh and basis, with a remainder that is fitted to higher cutoffs in small cells. What the cycles add to it is VASP's, on 4 k-points with the screening cut off at 100 eV. The numerical error is about ±0.11 eV, its largest part from the first step's extrapolations."], "on_the_method": {"caveats": ["The numerical error is about ±0.11 eV, its largest part from the first step's extrapolations."], "uncertainty_of_the_calculation": {"band gap": "0.11 eV"}}}, "run_times": {"this_calculation": ["Our DFT code, G₀W₀@r²SCAN quasiparticle energies with their ground state, 4 runs (40 atoms): from 22 s (4 k-points, 1,477 bands, 100 eV screening cutoff) to 70 s (2 k-points, 2,934 bands, 165 eV screening cutoff) on 16 vCPUs (AMD EPYC), summing to 2.7 min.", "Our DFT code, G₀W₀@r²SCAN quasiparticle energies with their ground state (40 atoms, 2 k-points, 1,477 bands, 100 eV screening cutoff): 54 s on 4 vCPUs (AMD EPYC).", "Our DFT code, G₀W₀@r²SCAN quasiparticle energies with their ground state (40 atoms, 2 k-points, 5,631 bands, 260 eV screening cutoff): 1.9 min on 60 vCPUs (AMD EPYC).", "Our DFT code, r²SCAN single point with band energies, 2 runs (40 atoms, 24 k-points, bands at 1 k-point): 14 to 16 s each on 4 vCPUs (AMD EPYC)."]}}